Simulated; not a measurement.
{"material": "amorphous Sc₀.₇Mg₀.₃O₁.₃₅ on SiGe₃", "family": "amorphous insulators on silicon, germanium and other cubic channels", "design": {"channel": "SiGe3", "host": "Sc", "guest": "Mg", "share": 0.3, "nitrogen": 0}, "what": "one periodic stack of amorphous Sc₀.₇Mg₀.₃O₁.₃₅ and SiGe₃(001), with two interfaces", "formula": "Mg17Sc40Ge64O93Si24", "method": "A stack is periodic, with two abrupt interfaces on SiGe₃(001), and has no native oxide, interlayer, hydrogen or fixed charge. The insulator has just enough extra anions to take the electrons of the faces' cut bonds. The channel is an unstrained, ordered cell of eight atoms, and not a random alloy. The insulator was melted and quenched between the faces by the learned potential PET-MAD, with every mass set to 25 u, under restraints that keep the channel whole, its back bonds free of anions, the anions apart and the film unpolarised. Then r²SCAN relaxed it for up to about eight steps at one k-point, with the channel's inner planes held, and lined up the two sides by the potentials at their atoms. The insulator's edges are medians over 6 cells of the glass alone, which PET-MAD quenched and r²SCAN relaxed. They are from PBE0 with 1/ε∞ of exact exchange, in one snapshot of PET-MAD's zero-point and 300 K vibrations. The channel's edges are HSE06's at r²SCAN's lattice, with the valence edge raised as spin–orbit coupling raises r²SCAN's. The code is our DFT code, but for the channel's lattice and spin–orbit shift and the glass's ε∞, which are VASP's.", "check_against_measurements": {"summary": "This method failed its check, against internal photoemission from one group on 12 channels and photoemission from seven groups on silicon. Between channels, a change in the insulator's conduction edge over the channel's valence edge was 0.68 eV off (root mean square), where 0.5 was allowed and predicting no change gives 0.70. A change of insulator was 0.69 eV off for electrons, against 0.64, and 0.87 for holes, against 0.92. Without silica, both were about twice as far off as predicting no change. Against internal photoemission, the conduction edges of insulators other than silica lay 0.5 eV too low on silicon, on average, and 0.5 eV too high on germanium. Barriers for holes were 0.7 eV too high on average, and Al₂O₃'s and HfO₂'s on silicon 0.9 to 2.3 eV too high. Nine of the alloy channels weren't compared, SiGe among them. The channel's gap, which the barrier for electrons subtracts, is unchecked, as are the density, the permittivity and the bonds.", "properties": {}}, "caveats": ["The potential feels no long-range field, and it sets where the ions near the interface end up, and so the interface's dipole. Melting eight pairs again in r²SCAN moved their mean barriers by up to 0.7 eV, and the standard errors leave that out.", "A stack has a gap if r²SCAN gives it over 0.3 eV at its one k-point. The others are averaged in, and the mean is unsound if they are the majority.", "By our own rule, a cell is partly crystallised if its cations' strongest Bragg peak is over half a perfect crystal's. Glassy ones have 0.15 to 0.4 of it, and some lie between.", "The hybrid's gaps of these glasses can miss those of real films by about 2 eV either way. Silica's is 9.9 eV against a measured 8.9 (Afanas'ev and Stesmans, 2000)."], "this_stack": {"electron_barrier_ev": 2.085, "hole_barrier_ev": 2.943, "r2scan_gap_at_one_k_point_ev": 1.119}, "mean_of_all_stacks": {"electron_barrier_ev": 2.431, "hole_barrier_ev": 2.596, "percent_with_a_gap": 90.0}, "partly_crystallised": false, "strongest_bragg_peak_of_the_cations": 0.266, "mean_atom_of_the_channel_faces": {"bonds_to_insulator_anions": 2.062, "bonds_to_insulator_cations": 0.125, "bonds_along_the_face": 0.0, "share_with_under_four_bonds": 0.0}, "largest_force_left_ev_angstrom": 0.044, "quench_ps": 13.8, "structure_from_learned_potential": {"lattice_angstrom": [[11.229, 0.0, 0.0], [0.0, 11.229, 0.0], [0.0, 0.0, 31.661]], "sites_fractional": [["Ge", 0.0126, 0.9929, 0.4419], ["Ge", 0.2514, 0.2804, 0.4418], ["Ge", 0.9929, 0.4867, 0.4327], ["Ge", 0.2563, 0.7663, 0.4438], ["Ge", 0.4783, 0.9757, 0.4433], ["Ge", 0.7804, 0.2731, 0.4346], ["Ge", 0.5006, 0.4612, 0.449], ["Ge", 0.7896, 0.7783, 0.4447], ["Ge", 0.3674, 0.1254, 0.4017], ["Ge", 0.3818, 0.6172, 0.4063], ["Ge", 0.8888, 0.123, 0.397], ["Ge", 0.8727, 0.6309, 0.3959], ["Si", 0.1358, 0.3853, 0.391], ["Si", 0.1345, 0.8755, 0.3948], ["Si", 0.6304, 0.3767, 0.3952], ["Si", 0.6288, 0.8737, 0.4016], ["Si", 0.2517, 0.0041, 0.3542], ["Si", 0.2605, 0.5102, 0.3542], ["Si", 0.7506, 0.9991, 0.3568], ["Si", 0.7483, 0.5035, 0.3536], ["Ge", 0.007, 0.2536, 0.3531], ["Ge", 0.0042, 0.7536, 0.3535], ["Ge", 0.4993, 0.2476, 0.356], ["Ge", 0.5034, 0.7468, 0.3584], ["Ge", 0.1264, 0.1236, 0.3103], ["Ge", 0.3736, 0.3764, 0.3103], ["Ge", 0.1264, 0.6236, 0.3103], ["Ge", 0.3736, 0.8764, 0.3103], ["Ge", 0.6264, 0.1236, 0.3103], ["Ge", 0.8736, 0.3764, 0.3103], ["Ge", 0.6264, 0.6236, 0.3103], ["Ge", 0.8736, 0.8764, 0.3103], ["Ge", 0.0014, 0.9986, 0.265], ["Ge", 0.2486, 0.2514, 0.265], ["Ge", 0.0014, 0.4986, 0.265], ["Ge", 0.2486, 0.7514, 0.265], ["Ge", 0.5014, 0.9986, 0.265], ["Ge", 0.7486, 0.2514, 0.265], ["Ge", 0.5014, 0.4986, 0.265], ["Ge", 0.7486, 0.7514, 0.265], ["Ge", 0.3736, 0.1236, 0.2207], ["Ge", 0.3736, 0.6236, 0.2207], ["Ge", 0.8736, 0.1236, 0.2207], ["Ge", 0.8736, 0.6236, 0.2207], ["Si", 0.1264, 0.3764, 0.2207], ["Si", 0.1264, 0.8764, 0.2207], ["Si", 0.6264, 0.3764, 0.2207], ["Si", 0.6264, 0.8764, 0.2207], ["Si", 0.2486, 0.9986, 0.1773], ["Si", 0.2486, 0.4986, 0.1773], ["Si", 0.7486, 0.9986, 0.1773], ["Si", 0.7486, 0.4986, 0.1773], ["Ge", 0.0014, 0.2514, 0.1773], ["Ge", 0.0014, 0.7514, 0.1773], ["Ge", 0.5014, 0.2514, 0.1773], ["Ge", 0.5014, 0.7514, 0.1773], ["Ge", 0.1264, 0.1236, 0.133], ["Ge", 0.3736, 0.3764, 0.133], ["Ge", 0.1264, 0.6236, 0.133], ["Ge", 0.3736, 0.8764, 0.133], ["Ge", 0.6264, 0.1236, 0.133], ["Ge", 0.8736, 0.3764, 0.133], ["Ge", 0.6264, 0.6236, 0.133], ["Ge", 0.8736, 0.8764, 0.133], ["Ge", 0.9983, 0.0008, 0.0853], ["Ge", 0.2538, 0.2515, 0.0887], ["Ge", 0.9952, 0.5048, 0.0853], ["Ge", 0.2526, 0.7503, 0.0854], ["Ge", 0.5016, 0.9971, 0.0877], ["Ge", 0.7537, 0.2534, 0.0839], ["Ge", 0.4989, 0.4982, 0.0874], ["Ge", 0.754, 0.7567, 0.082], ["Ge", 0.3801, 0.1256, 0.0442], ["Ge", 0.3726, 0.6126, 0.0402], ["Ge", 0.8614, 0.1098, 0.0366], ["Ge", 0.8754, 0.6269, 0.0318], ["Si", 0.1317, 0.3794, 0.0473], ["Si", 0.1347, 0.8825, 0.0409], ["Si", 0.6279, 0.3916, 0.0407], ["Si", 0.6307, 0.8959, 0.039], ["Si", 0.2316, 0.0367, 0.9997], ["Si", 0.2355, 0.4932, 0.9962], ["Si", 0.6804, 0.0247, 0.9781], ["Si", 0.7132, 0.529, 0.9896], ["Ge", 0.019, 0.243, 0.0044], ["Ge", 0.0507, 0.7344, 0.9898], ["Ge", 0.5285, 0.236, 0.0006], ["Ge", 0.5144, 0.7418, 0.0036], ["O", 0.2553, 0.4098, 0.9542], ["O", 0.5726, 0.455, 0.4982], ["O", 0.5876, 0.3181, 0.8808], ["O", 0.4894, 0.5184, 0.937], ["O", 0.5193, 0.021, 0.8665], ["O", 0.1543, 0.2658, 0.7985], ["O", 0.3179, 0.2224, 0.5453], ["O", 0.4506, 0.2686, 0.8121], ["O", 0.2465, 0.0942, 0.7071], ["O", 0.0047, 0.8013, 0.5574], ["Sc", 0.995, 0.3267, 0.8364], ["Sc", 0.9112, 0.0655, 0.8468], ["O", 0.7365, 0.6482, 0.7706], ["Sc", 0.5508, 0.787, 0.669], ["Sc", 0.4152, 0.8893, 0.8352], ["Sc", 0.4117, 0.0758, 0.9151], ["O", 0.1662, 0.7429, 0.4876], ["O", 0.4355, 0.1883, 0.6383], ["Sc", 0.2907, 0.6242, 0.8421], ["Mg", 0.8946, 0.9061, 0.5215], ["Mg", 0.2864, 0.3223, 0.8378], ["O", 0.0041, 0.3221, 0.9551], ["O", 0.6792, 0.1489, 0.6292], ["O", 0.8735, 0.507, 0.5439], ["O", 0.9367, 0.0057, 0.6339], ["O", 0.3895, 0.7375, 0.8789], ["O", 0.3445, 0.3243, 0.731], ["O", 0.8747, 0.9137, 0.4538], ["Sc", 0.838, 0.1313, 0.5999], ["O", 0.588, 0.8305, 0.8053], ["O", 0.4941, 0.7602, 0.7253], ["Mg", 0.9803, 0.8939, 0.7704], ["Sc", 0.0249, 0.8341, 0.6235], ["O", 0.1781, 0.5586, 0.714], ["Sc", 0.661, 0.114, 0.5221], ["Mg", 0.0573, 0.4826, 0.9313], ["O", 0.1384, 0.5929, 0.9768], ["O", 0.2948, 0.2025, 0.8854], ["Sc", 0.543, 0.4318, 0.8276], ["Sc", 0.2455, 0.3247, 0.5894], ["O", 0.7498, 0.1258, 0.8752], ["O", 0.0599, 0.9984, 0.4958], ["O", 0.5441, 0.0295, 0.4887], ["O", 0.0556, 0.012, 0.8057], ["O", 0.9344, 0.8006, 0.6783], ["O", 0.5952, 0.2568, 0.553], ["Mg", 0.0904, 0.7208, 0.7045], ["Sc", 0.8007, 0.5346, 0.8888], ["O", 0.4387, 0.9354, 0.642], ["O", 0.9434, 0.2457, 0.6329], ["Sc", 0.0361, 0.6097, 0.804], ["O", 0.8485, 0.3716, 0.8742], ["O", 0.2472, 0.796, 0.7132], ["Sc", 0.9244, 0.3209, 0.6888], ["O", 0.4717, 0.5313, 0.7671], ["Sc", 0.185, 0.3992, 0.7499], ["O", 0.2572, 0.9818, 0.5533], ["O", 0.3308, 0.0212, 0.796], ["O", 0.6692, 0.9368, 0.6872], ["O", 0.124, 0.6922, 0.8547], ["Sc", 0.4094, 0.5116, 0.6351], ["Mg", 0.2856, 0.7977, 0.6503], ["O", 0.2111, 0.5395, 0.7929], ["O", 0.8675, 0.2712, 0.5508], ["O", 0.7027, 0.6723, 0.6741], ["Sc", 0.3063, 0.9515, 0.7372], ["O", 0.0936, 0.3911, 0.5667], ["O", 0.0966, 0.7996, 0.9387], ["O", 0.0447, 0.1539, 0.8747], ["O", 0.2012, 0.1787, 0.6258], ["O", 0.1758, 0.9368, 0.6352], ["O", 0.7156, 0.2401, 0.4828], ["O", 0.3441, 0.748, 0.7973], ["O", 0.5697, 0.2275, 0.7189], ["Sc", 0.8535, 0.9864, 0.6926], ["O", 0.4242, 0.4141, 0.5841], ["Sc", 0.7235, 0.2273, 0.7548], ["Mg", 0.5903, 0.169, 0.8414], ["Mg", 0.014, 0.3533, 0.5115], ["O", 0.8969, 0.3702, 0.4547], ["O", 0.9462, 0.4811, 0.6524], ["Mg", 0.2946, 0.2504, 0.6768], ["O", 0.3645, 0.8755, 0.4605], ["O", 0.6689, 0.7808, 0.8916], ["O", 0.9676, 0.4511, 0.789], ["Sc", 0.4335, 0.1722, 0.7608], ["Sc", 0.325, 0.6504, 0.7456], ["O", 0.6722, 0.3687, 0.7893], ["Sc", 0.5345, 0.6682, 0.9114], ["O", 0.4527, 0.2317, 0.9509], ["Sc", 0.0375, 0.1507, 0.7609], ["O", 0.9008, 0.1965, 0.7999], ["O", 0.6384, 0.6529, 0.9777], ["O", 0.2582, 0.4191, 0.6457], ["O", 0.4367, 0.7722, 0.9557], ["Sc", 0.2812, 0.8279, 0.9241], ["O", 0.5505, 0.4403, 0.6652], ["O", 0.1431, 0.2425, 0.48], ["O", 0.8858, 0.645, 0.8427], ["O", 0.6348, 0.0966, 0.7854], ["Sc", 0.8191, 0.7313, 0.7219], ["Sc", 0.3196, 0.0456, 0.6069], ["Mg", 0.7958, 0.4821, 0.7738], ["O", 0.7416, 0.4553, 0.9463], ["O", 0.9936, 0.7227, 0.7572], ["Sc", 0.7368, 0.7473, 0.8335], ["Mg", 0.2028, 0.1161, 0.5196], ["Sc", 0.1004, 0.0785, 0.6652], ["O", 0.8616, 0.8877, 0.8551], ["O", 0.3759, 0.465, 0.8582], ["Mg", 0.5129, 0.3982, 0.7271], ["O", 0.4199, 0.6852, 0.6409], ["O", 0.4725, 0.0121, 0.7278], ["Mg", 0.122, 0.526, 0.656], ["Mg", 0.1537, 0.8672, 0.5291], ["O", 0.7812, 0.4127, 0.7138], ["O", 0.1404, 0.1407, 0.9797], ["O", 0.1321, 0.6976, 0.6402], ["O", 0.0826, 0.2837, 0.7138], ["O", 0.3786, 0.3595, 0.4658], ["Sc", 0.4152, 0.3838, 0.9173], ["Sc", 0.5735, 0.2949, 0.616], ["Sc", 0.7279, 0.5014, 0.6616], ["O", 0.8084, 0.8937, 0.7509], ["O", 0.7875, 0.9768, 0.949], ["O", 0.8301, 0.7335, 0.4967], ["O", 0.1154, 0.3904, 0.8794], ["Sc", 0.983, 0.7499, 0.8877], ["O", 0.6734, 0.1758, 0.9782], ["O", 0.5644, 0.9993, 0.9467], ["O", 0.7249, 0.4122, 0.6041], ["Sc", 0.734, 0.2782, 0.9118], ["O", 0.2892, 0.9506, 0.8786], ["Mg", 0.1984, 0.0682, 0.8409], ["Sc", 0.5464, 0.0725, 0.6703], ["Sc", 0.139, 0.2442, 0.9174], ["Sc", 0.7289, 0.3848, 0.5369], ["Sc", 0.6229, 0.9398, 0.7557], ["Sc", 0.6844, 0.9567, 0.8971], ["Sc", 0.9323, 0.3951, 0.5957], ["Mg", 0.4478, 0.3337, 0.5289], ["O", 0.3012, 0.9837, 0.9588], ["O", 0.793, 0.0234, 0.5479], ["O", 0.022, 0.0038, 0.7204], ["O", 0.6411, 0.5773, 0.8541], ["O", 0.8514, 0.1636, 0.7141], ["O", 0.049, 0.5214, 0.4828], ["Mg", 0.5629, 0.6765, 0.7729], ["O", 0.9383, 0.6077, 0.9208], ["Sc", 0.9658, 0.6392, 0.5228]]}, "structure_after_r2scan": {"lattice_angstrom": [[11.229, 0.0, 0.0], [0.0, 11.229, 0.0], [0.0, 0.0, 31.661]], "sites_fractional": [["Ge", 0.9994, 0.9792, 0.4437], ["Ge", 0.2512, 0.2692, 0.4395], ["Ge", 0.9903, 0.4872, 0.4352], ["Ge", 0.2597, 0.7705, 0.4454], ["Ge", 0.4783, 0.9756, 0.4429], ["Ge", 0.7756, 0.2746, 0.4375], ["Ge", 0.4898, 0.4576, 0.4519], ["Ge", 0.7743, 0.768, 0.4441], ["Ge", 0.3688, 0.1202, 0.4], ["Ge", 0.3774, 0.6164, 0.4081], ["Ge", 0.881, 0.1189, 0.4006], ["Ge", 0.8705, 0.6276, 0.3965], ["Si", 0.1333, 0.385, 0.3929], ["Si", 0.1318, 0.8736, 0.3966], ["Si", 0.627, 0.378, 0.3979], ["Si", 0.6237, 0.8717, 0.4008], ["Si", 0.2477, 0.0007, 0.3539], ["Si", 0.2583, 0.5083, 0.3546], ["Si", 0.7493, 0.997, 0.3567], ["Si", 0.745, 0.501, 0.3539], ["Ge", 0.0026, 0.2502, 0.3549], ["Ge", 0.0036, 0.7522, 0.3538], ["Ge", 0.4998, 0.2486, 0.3558], ["Ge", 0.5001, 0.7431, 0.3579], ["Ge", 0.1264, 0.1236, 0.3103], ["Ge", 0.3736, 0.3764, 0.3103], ["Ge", 0.1264, 0.6236, 0.3103], ["Ge", 0.3736, 0.8764, 0.3103], ["Ge", 0.6264, 0.1236, 0.3103], ["Ge", 0.8736, 0.3764, 0.3103], ["Ge", 0.6264, 0.6236, 0.3103], ["Ge", 0.8736, 0.8764, 0.3103], ["Ge", 0.0014, 0.9986, 0.265], ["Ge", 0.2486, 0.2514, 0.265], ["Ge", 0.0014, 0.4986, 0.265], ["Ge", 0.2486, 0.7514, 0.265], ["Ge", 0.5014, 0.9986, 0.265], ["Ge", 0.7486, 0.2514, 0.265], ["Ge", 0.5014, 0.4986, 0.265], ["Ge", 0.7486, 0.7514, 0.265], ["Ge", 0.3736, 0.1236, 0.2207], ["Ge", 0.3736, 0.6236, 0.2207], ["Ge", 0.8736, 0.1236, 0.2207], ["Ge", 0.8736, 0.6236, 0.2207], ["Si", 0.1264, 0.3764, 0.2207], ["Si", 0.1264, 0.8764, 0.2207], ["Si", 0.6264, 0.3764, 0.2207], ["Si", 0.6264, 0.8764, 0.2207], ["Si", 0.2486, 0.9986, 0.1773], ["Si", 0.2486, 0.4986, 0.1773], ["Si", 0.7486, 0.9986, 0.1773], ["Si", 0.7486, 0.4986, 0.1773], ["Ge", 0.0014, 0.2514, 0.1773], ["Ge", 0.0014, 0.7514, 0.1773], ["Ge", 0.5014, 0.2514, 0.1773], ["Ge", 0.5014, 0.7514, 0.1773], ["Ge", 0.1264, 0.1236, 0.133], ["Ge", 0.3736, 0.3764, 0.133], ["Ge", 0.1264, 0.6236, 0.133], ["Ge", 0.3736, 0.8764, 0.133], ["Ge", 0.6264, 0.1236, 0.133], ["Ge", 0.8736, 0.3764, 0.133], ["Ge", 0.6264, 0.6236, 0.133], ["Ge", 0.8736, 0.8764, 0.133], ["Ge", 0.9966, 0.0007, 0.0869], ["Ge", 0.2525, 0.2512, 0.0902], ["Ge", 0.9935, 0.5051, 0.0863], ["Ge", 0.2523, 0.7477, 0.0868], ["Ge", 0.5006, 0.9952, 0.0891], ["Ge", 0.7541, 0.2496, 0.085], ["Ge", 0.4982, 0.4968, 0.0886], ["Ge", 0.752, 0.7546, 0.0827], ["Ge", 0.3731, 0.1199, 0.0467], ["Ge", 0.3661, 0.6055, 0.0418], ["Ge", 0.855, 0.1008, 0.0378], ["Ge", 0.8665, 0.6196, 0.0324], ["Si", 0.1246, 0.3735, 0.0495], ["Si", 0.1281, 0.8772, 0.0443], ["Si", 0.6233, 0.3827, 0.0432], ["Si", 0.6229, 0.8877, 0.0401], ["Si", 0.2235, 0.0282, 0.0038], ["Si", 0.2223, 0.4907, 0.9996], ["Si", 0.6661, 0.0138, 0.9805], ["Si", 0.7013, 0.5176, 0.9918], ["Ge", 0.0107, 0.235, 0.0086], ["Ge", 0.0384, 0.7304, 0.9946], ["Ge", 0.5188, 0.2298, 0.0039], ["Ge", 0.5052, 0.7334, 0.0054], ["O", 0.2363, 0.4128, 0.9564], ["O", 0.5469, 0.4598, 0.5036], ["O", 0.5603, 0.3013, 0.8831], ["O", 0.4721, 0.5025, 0.9426], ["O", 0.5, 0.0077, 0.8693], ["O", 0.1352, 0.2522, 0.8016], ["O", 0.2932, 0.1912, 0.5534], ["O", 0.4184, 0.2542, 0.8138], ["O", 0.2132, 0.0829, 0.7281], ["O", 0.9671, 0.778, 0.5572], ["Sc", 0.9727, 0.3055, 0.8365], ["Sc", 0.8871, 0.0481, 0.8457], ["O", 0.706, 0.6259, 0.7749], ["Sc", 0.5071, 0.7711, 0.673], ["Sc", 0.3937, 0.8734, 0.8402], ["Sc", 0.3966, 0.0661, 0.9186], ["O", 0.172, 0.7359, 0.4883], ["O", 0.3868, 0.1754, 0.6444], ["Sc", 0.2631, 0.6123, 0.8442], ["Mg", 0.8463, 0.8783, 0.5249], ["Mg", 0.2596, 0.3092, 0.8428], ["O", 0.9926, 0.3087, 0.9588], ["O", 0.6243, 0.1309, 0.6326], ["O", 0.8366, 0.4844, 0.5502], ["O", 0.885, 0.9724, 0.6361], ["O", 0.3637, 0.721, 0.882], ["O", 0.2922, 0.3192, 0.7343], ["O", 0.8704, 0.8913, 0.4604], ["Sc", 0.7842, 0.1025, 0.6054], ["O", 0.557, 0.8108, 0.8075], ["O", 0.444, 0.7462, 0.7291], ["Mg", 0.9489, 0.8804, 0.7678], ["Sc", 0.9839, 0.8089, 0.6249], ["O", 0.1336, 0.5423, 0.7161], ["Sc", 0.6546, 0.1226, 0.5235], ["Mg", 0.0484, 0.4674, 0.9334], ["O", 0.1258, 0.5925, 0.9825], ["O", 0.2781, 0.1946, 0.8927], ["Sc", 0.5155, 0.4164, 0.8297], ["Sc", 0.2118, 0.2975, 0.5936], ["O", 0.731, 0.1133, 0.877], ["O", 0.0558, 0.9923, 0.4957], ["O", 0.5468, 0.0378, 0.4865], ["O", 0.0361, 0.9812, 0.8066], ["O", 0.898, 0.7713, 0.6806], ["O", 0.5533, 0.2459, 0.5533], ["Mg", 0.0516, 0.7009, 0.7062], ["Sc", 0.7838, 0.5161, 0.8915], ["O", 0.3879, 0.9209, 0.6498], ["O", 0.9133, 0.2055, 0.6356], ["Sc", 0.006, 0.5996, 0.8074], ["O", 0.8291, 0.3537, 0.8761], ["O", 0.2038, 0.7807, 0.717], ["Sc", 0.8832, 0.2946, 0.69], ["O", 0.4394, 0.5164, 0.7721], ["Sc", 0.135, 0.392, 0.7536], ["O", 0.2246, 0.9571, 0.558], ["O", 0.3043, 0.0015, 0.8038], ["O", 0.6225, 0.9198, 0.691], ["O", 0.0977, 0.6743, 0.8593], ["Sc", 0.3634, 0.4973, 0.6363], ["Mg", 0.243, 0.7853, 0.6536], ["O", 0.1802, 0.5322, 0.795], ["O", 0.7919, 0.24, 0.5627], ["O", 0.6558, 0.6533, 0.681], ["Sc", 0.2841, 0.9196, 0.7463], ["O", 0.0582, 0.347, 0.5657], ["O", 0.0754, 0.7907, 0.9425], ["O", 0.0253, 0.1253, 0.8768], ["O", 0.1603, 0.1579, 0.6322], ["O", 0.126, 0.9197, 0.6381], ["O", 0.7072, 0.2581, 0.4866], ["O", 0.3051, 0.7436, 0.7995], ["O", 0.514, 0.2152, 0.7246], ["Sc", 0.803, 0.9688, 0.6954], ["O", 0.3804, 0.3961, 0.5859], ["Sc", 0.6741, 0.2163, 0.7526], ["Mg", 0.566, 0.1561, 0.8408], ["Mg", 0.0312, 0.3439, 0.5053], ["O", 0.906, 0.358, 0.4554], ["O", 0.9135, 0.4433, 0.6514], ["Mg", 0.2382, 0.2346, 0.683], ["O", 0.3644, 0.8812, 0.4638], ["O", 0.6383, 0.7695, 0.8941], ["O", 0.9459, 0.437, 0.7908], ["Sc", 0.3658, 0.1596, 0.7638], ["Sc", 0.2848, 0.638, 0.7485], ["O", 0.6495, 0.3471, 0.7958], ["Sc", 0.5115, 0.6481, 0.9125], ["O", 0.4379, 0.2239, 0.9559], ["Sc", 0.0458, 0.1242, 0.7623], ["O", 0.8964, 0.1754, 0.8], ["O", 0.6276, 0.6414, 0.9811], ["O", 0.2154, 0.4011, 0.6475], ["O", 0.422, 0.7587, 0.9583], ["Sc", 0.2645, 0.8145, 0.9292], ["O", 0.4981, 0.4259, 0.6697], ["O", 0.1518, 0.2308, 0.4808], ["O", 0.8604, 0.6327, 0.8471], ["O", 0.6287, 0.0779, 0.7889], ["Sc", 0.7849, 0.7095, 0.725], ["Sc", 0.2779, 0.0285, 0.6105], ["Mg", 0.7683, 0.4598, 0.7761], ["O", 0.7259, 0.441, 0.9491], ["O", 0.959, 0.7069, 0.7602], ["Sc", 0.7064, 0.7292, 0.8369], ["Mg", 0.1948, 0.0895, 0.5185], ["Sc", 0.033, 0.062, 0.6607], ["O", 0.8282, 0.8747, 0.8584], ["O", 0.3507, 0.4545, 0.8622], ["Mg", 0.4548, 0.3837, 0.7296], ["O", 0.3768, 0.6701, 0.6454], ["O", 0.439, 0.0005, 0.7358], ["Mg", 0.0795, 0.5057, 0.6577], ["Mg", 0.1219, 0.8483, 0.5295], ["O", 0.7447, 0.3934, 0.7164], ["O", 0.1311, 0.1311, 0.9848], ["O", 0.0948, 0.677, 0.642], ["O", 0.0427, 0.2646, 0.7162], ["O", 0.3702, 0.3498, 0.4676], ["Sc", 0.3943, 0.3709, 0.9203], ["Sc", 0.5236, 0.2762, 0.6164], ["Sc", 0.673, 0.4812, 0.6655], ["O", 0.7741, 0.8728, 0.7523], ["O", 0.7713, 0.9644, 0.951], ["O", 0.7844, 0.7141, 0.4975], ["O", 0.0945, 0.3675, 0.8814], ["Sc", 0.9589, 0.7348, 0.892], ["O", 0.6606, 0.1648, 0.9825], ["O", 0.5485, 0.9926, 0.9498], ["O", 0.6659, 0.4026, 0.6086], ["Sc", 0.7105, 0.262, 0.912], ["O", 0.2709, 0.937, 0.8848], ["Mg", 0.1701, 0.0355, 0.8457], ["Sc", 0.4981, 0.0604, 0.6758], ["Sc", 0.1141, 0.2216, 0.919], ["Sc", 0.6814, 0.3831, 0.5421], ["Sc", 0.5933, 0.9288, 0.7602], ["Sc", 0.6673, 0.9445, 0.8986], ["Sc", 0.8993, 0.3553, 0.595], ["Mg", 0.4082, 0.316, 0.5303], ["O", 0.2907, 0.9717, 0.9634], ["O", 0.7568, 0.0003, 0.5522], ["O", 0.9767, 0.9977, 0.7195], ["O", 0.6178, 0.5598, 0.8604], ["O", 0.7841, 0.1437, 0.7086], ["O", 0.0284, 0.5207, 0.4886], ["Mg", 0.5331, 0.6604, 0.7722], ["O", 0.9225, 0.5894, 0.9243], ["Sc", 0.917, 0.6184, 0.5254]]}, "definitions": "The barrier for holes is the channel's valence edge less the insulator's, and that for electrons is the insulator's conduction edge less the channel's. By our own rule, the glass's valence edge passes over one filled level for every 20 anions, which in oxides usually puts it 0.2 to 0.7 eV under the highest, and with nitrogen can put it further. Its conduction edge passes over up to as many empty levels that are spread over fewer than ten atoms.", "run_times": ["r²SCAN and HSE06 on the channel's crystal in our DFT code (8 atoms): 227 s on 16 vCPUs (AMD EPYC).", "melt, quench and vibrations of the glass with PET-MAD, 6 runs (113 atoms): 2,331 to 2,720 s each on 4 vCPUs (AMD EPYC).", "r²SCAN relaxation of the glass in our DFT code, 6 runs (113 atoms): 90 to 636 s each on 16 vCPUs (AMD EPYC).", "levels of the glass in our DFT code, once with HSE06 and twice with dielectric-dependent PBE0, 6 runs (113 atoms): 336 to 521 s each on 16 vCPUs (AMD EPYC).", "melt and quench of the insulator on the channel with PET-MAD, 10 runs (238 atoms): 655 to 1,676 s each on 16 vCPUs (AMD EPYC, Intel Xeon).", "r²SCAN relaxation of the stack in our DFT code, 10 runs (238 atoms): 207 to 907 s each on 16 vCPUs (AMD EPYC, Intel Xeon)."]}